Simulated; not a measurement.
{"formula": "Ge2SeS", "space_group": "Pmc2_1", "property": "point defect", "of": {"defect": "interstitial H"}, "method": {"name": "HSE06 supercell at one k-point, with the atoms held where r²SCAN+rVV10 left them after a search in PBEsol, and corrected for its size", "program": "VASP 6.6.1, with our DFT code for the band gap and the permittivities, our DFT code for the step to the valence-band top, and pydefect 0.10.1 for the correction", "known_error": "Hydrogen's levels were 0.09 eV from measured ones on average in eight semiconductors. Any check of this hybrid's levels against measurement, here or in the notes, used r²SCAN's step from the supercell's highest filled level to the valence-band top. None was repeated with the hybrid's own step, which is used here. That step is calculated in our DFT code, and is taken to be the same in VASP."}, "notes": ["Charges from +1 to −1 were calculated, in a supercell of 48 atoms whose images lie 9.7 Å apart. There, at one mean-value k-point, away from Γ, VASP relaxed twelve defect structures with PBEsol, and then, with r²SCAN+rVV10, the best at each charge that the defect held. A relaxation stops, often at its first step in the second functional, once it is predicted to gain under 4 meV more in the first or 8 meV in the second, and that gain is counted. One that runs out of steps may have up to 50 meV left. The size correction (after Kumagai and Oba) uses a static permittivity of 17 to 22 by axis.", "Only its likeliest places were calculated, so a lower one may have been missed. Only the nearest neighbours are listed, so longer bonds may be left out.", "The remaining notes are on the crystal's structure and ground state.", "The gap in r²SCAN+rVV10 is typically 20 to 30% too narrow, by our tests."], "caution": "Some of these results are doubtful; see the notes after them.", "values": {"host_band_gap_eV": 1.55, "stable_charges": [1, -1], "transition_levels": [{"charges": "+1/-1", "above_valence_band_eV": 0.84, "below_conduction_band_eV": 0.71}]}, "structure": {"cell": {"a": 3.703, "b": 4.499, "c": 10.748}, "sites": [["Ge", "2a", 0, 0.1086, 0], ["Ge", "2b", 0.5, 0.3558, 0.2485], ["Se", "2a", 0, 0.2617, 0.7685], ["S", "2b", 0.5, 0.2392, 0.4682]], "relaxed_in": "r²SCAN+rVV10", "starting_structure": "a calculated one from the Materials Project"}, "ground_state": {"method": "r²SCAN+rVV10", "program": "our DFT code", "energy_above_hull_meV_per_atom": 31, "magnetic_order": "none"}, "notes_on_the_results": {"notes": ["VASP then ran HSE06 on two of the defect's structures and on the perfect cell, with the atoms held. Those are the states that were stable in r²SCAN or might become so, and the hybrid hasn't tested any other charge. The valence-band top is the perfect cell's highest level, moved by HSE06's own step from its k-point to the true top, and the gap of 1.6 eV is HSE06's by our DFT code. The step from the perfect cell's highest filled level to the valence-band top is 0.27 eV, by two HSE06 runs in our DFT code on r²SCAN+rVV10's structures: the perfect supercell at its one k-point, and the crystal's own cell on a k-mesh. Having only one k-point shifts that level, usually downwards through the exact exchange, and counting the step from it cancels that error.", "As the Fermi level rises through the gap, the defect's charge goes from +1 to −1. (+1/−1) lies 0.84 eV above the valence-band top and 0.71 eV below the conduction-band bottom. It takes more than one electron at once (negative U), and there the charge 0 lies 0.70 eV higher by a hydrogen-like estimate.", "Counting from the valence-band top, the study from r²SCAN+rVV10's energies, in the same gap, has (+1/−1) unsettled at 0.77 eV.", "At a charge of +1, it has 1 S at 1.34 Å, and one Ge atom has moved 0.8 Å away from it. At a charge of −1, it has 2 Ge at 1.77 Å.", "Not every starting structure settled in the search for a distortion that traps a hole at a charge of −1, so a lower state at a charge of 0 may have been missed."]}, "run_times": {"this_property": ["Our DFT code, r²SCAN single point, 2 runs (8 atoms): 10 s (60 k-points) and 10 s (210 k-points) on 4 vCPUs (Intel Xeon 6975P-C).", "Our DFT code, r²SCAN single point with band energies, 5 runs (8 atoms): from 6 s (60 k-points, bands at 10 k-points) to 17 s (60 k-points, bands at 84 k-points) on 4 vCPUs, summing to 50 s.", "Our DFT code, HSE06 single point with band energies (8 atoms, 96 k-points, bands at 4 k-points): 69 s on 16 vCPUs (AMD EPYC).", "Our DFT code, r²SCAN DFPT Γ-point phonons, permittivity and Born charges with their ground state (8 atoms, 120 k-points, 360-point k-mesh for the density and further k-points of its own for the field's response): 1.8 min on 16 vCPUs (AMD EPYC).", "pydefect, finite-size charge corrections, 14 runs: 2 to 3 s each on 4 vCPUs (AMD EPYC), summing to 29 s.", "Our DFT code, HSE06 single point of the perfect supercell for the step to the valence-band top (48 atoms, 1 k-point): 8 s on 16 vCPUs (Intel Xeon).", "Our DFT code, HSE06 single point with band edges for the step to the valence-band top (8 atoms, 126 k-points): 11 s on 16 vCPUs (Intel Xeon).", "Its runs, timed or not, include those on the perfect crystal, and the semilocal search for the defect's structures."]}}